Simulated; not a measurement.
{"formula": "Y2Fe2Al", "space_group": "Immm", "property": "plasma frequency and Fermi velocity", "method": {"name": "r²SCAN", "program": "The DFT code and BoltzTraP2 26.3.1", "known_error": "In our tests on 28 metals, its plasma frequencies missed the measured ones by 13% in the median and were mostly too high, most of all in the magnets Fe and FeSn, at 1.7 and 2.6 times the measured."}, "notes": ["BoltzTraP2 interpolated the bands from 1200 irreducible k-points. The sums over the Fermi surface are at 300 K, without spin–orbit coupling. The plasma frequency is Drude's, unscreened. All electrons are taken to have one mean free path λ, which isn't calculated. Correlations that make electrons heavier are left out.", "These are the figures of the magnetic order that is given, and can change much with that order.", "The remaining notes are on the crystal's structure and ground state.", "r²SCAN puts the magnetic metals Cr, Fe and Co too low in energy beside many of their compounds, so one that has been made can seem unstable, most of all where that element is among its competing phases.", "r²SCAN can give a metal moments that are too large, or that the real one lacks, and can choose the wrong order."], "values": {"plasma_frequency_eV": 2.37, "rms_fermi_velocity_1e5_m_per_s": 2.44, "resistivity_times_mean_free_path_1e-16_ohm_m2": 23.7, "lowest_plasma_frequency_eV": 1.9, "highest_plasma_frequency_eV": 2.96, "resistivity_times_mean_free_path_along_best_axis_1e-16_ohm_m2": 16.8, "resistivity_times_mean_free_path_along_worst_axis_1e-16_ohm_m2": 30.2}, "structure": {"cell": {"a": 4.292, "b": 5.339, "c": 8.747}, "sites": [["Y", "4i", 0, 0, 0.3038], ["Fe", "4g", 0, 0.2666, 0], ["Al", "2b", 0, 0.5, 0.5]], "relaxed_in": "r²SCAN", "starting_structure": "a calculated one from the Alexandria database"}, "ground_state": {"method": "r²SCAN", "program": "dft", "energy_above_hull_meV_per_atom": 109, "magnetic_order": "antiferromagnetic"}, "notes_on_the_results": {"notes": ["The plasma frequency is 2.96 eV along a, 2.13 along b and 1.90 along c, with a root mean square of 2.37. On their own k-mesh, these sums have 0.73 states per eV and atom at the Fermi level.", "The resistivity times λ is 16.8 × 10⁻¹⁶ Ω m² along a, 29.6 along b and 30.2 along c, with a harmonic mean of 23.7."]}, "run_times": {"this_property": ["r²SCAN single point with band energies, 8 runs (10 atoms, 448 k-points, spin-polarised): from 17 s (bands at 80 k-points) to 39 s (bands at 600 k-points) on 16 vCPUs (AMD EPYC), summing to 3.5 min.", "BoltzTraP2, band interpolation and Boltzmann transport, 4 runs (10 atoms, 14 bands): from 4 s (80 irreducible k-points) to 9 s (1,200 irreducible k-points) on 4 vCPUs, summing to 21 s.", "Together these used 58 vCPU-minutes."]}}